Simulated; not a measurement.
{"title": "On bare bixbyite Sc₂O₃(111), SiCl₄ converts the oxide: one Sc atom leaves with Cl ligands, and the rest of the reagent stays", "sort": "conversion", "process": "A model of a step in thermal atomic layer etching. Materials and reagents are varied systematically, so this pair needn't be a known or workable etch.", "surface": "bare bixbyite Sc₂O₃(111). The reacting atom is one of the top Sc atoms, chosen for its low coordination. It starts with 5 O as neighbours.", "notation": "Each energy is that of its equation's right side less the left, so it's negative where energy is released. What isn't in square brackets is a gas.", "series": [{"series": "On oxides, SiCl₄ converts the oxide: a metal atom leaves with Cl ligands, and the rest of the reagent stays", "what_changes": "the surface", "here": "bare bixbyite Sc₂O₃(111)"}, {"series": "On the (111) face of a bixbyite oxide, SiCl₄ converts the oxide: a metal atom leaves with Cl ligands, and the rest of the reagent stays", "what_changes": "the compound", "here": "Sc₂O₃"}, {"series": "On bare bixbyite Sc₂O₃(111), a reagent converts the oxide: one Sc atom leaves with Cl ligands, and the rest of the reagent stays", "what_changes": "the reagent", "here": "SiCl₄"}, {"series": "On bare bixbyite Sc₂O₃(111), MCl₄ converts the oxide: one Sc atom leaves with Cl ligands, and the rest of the reagent stays", "what_changes": "the central atom M", "here": "Si"}], "method": {"slab": "The slab was cut from the crystal, at r²SCAN+rVV10's lattice, as a stoichiometric and nonpolar one whose ending the learned potential PET-MAD chose. Both its sides were relaxed in r²SCAN+rVV10 before its lowest atoms were held. For this record DFT relaxed all but the 34 held atoms of the slab's 120 (Sc₄₈O₇₂), in a periodic cell of 13.88 by 13.88 Å at 60° (1.67 nm²) that is 27.5 Å high.", "dft": "Plane-wave PAW DFT in our DFT code, with a cutoff of 570 eV (around which the plane waves fade out), the Γ point alone, Gaussian smearing of 0.02 eV and a dipole correction. Each gas is one molecule in a box, at the same cutoff. Structures were converged on r²SCAN+rVV10's own forces, to 0.03 eV/Å unless a doubt says otherwise, by our optimiser, in which a learned potential only chooses the next point. Each energy is then a single point with a search for lower electronic states, magnetic ones included. The values in HSE06-D3(BJ), rev-vdW-DF2, RPBE and ωB97M-V are such single points on r²SCAN+rVV10's structures, and not those methods' own minima or saddles. RPBE has no dispersion term, so can put a state that dispersion binds, as it does a large adsorbed molecule, far too high.", "search": "Each changed surface was searched with the potential PET-MAD-S 1.6, learned from r²SCAN without spin, with D3(BJ) added, in 432 relaxations from random starts, short hot dynamics, ligands placed anew and hops of anions. Only forms in which every ligand is whole and bonded to some metal atom or the new centre, and no other metal atom has moved by over 1.6 Å, were counted. Those counts include a deeper search, from new starts and with more moves of anions, for the surface with 1 Si in place of its Sc atom, and 1 Cl adsorbed. Molecules' shapes and spins were searched with the learned potential OrbMol-v2. DFT relaxed the lowest one or few of each, and its own lowest is given. A lower form may exist."}, "known_errors": ["This sort of step hasn't been checked against measurements on surfaces.", "A search with twice the effort and another seed led DFT to a form of one of the changed surfaces over 0.1 eV lower in 11 of 46 repeated cases (by up to 1.33 eV). Those repeats were made without any deeper search. On halides, slabs with 1.5 to 2.1 times the atoms changed 12 cases' energies by 0.076 eV on average (2.1% of their mean size), and by at most 0.22. VASP, on the same structures and where it found the same total moments, changed 26 cases' energies by 0.035 eV on average (1.3% of their mean size), and by at most 0.18. A finer k-mesh changed 24 cases' energies by 0.007 eV on average (0.2% of their mean size), and by at most 0.08.", "With two or more ligands on the atom, one search alone can miss a far lower form. ", "Molecules and crystals passed our check of the changes between like cases, against measured or tabulated enthalpies, which include the vibrations that these energies lack. r²SCAN+rVV10's mean errors, with their shares of the enthalpies' mean size, were 0.17 eV (5%) for 19 sublimations of halides, 0.10 eV (9%) for 13 gaseous dimers and adducts, 0.31 eV (33%) for 9 gas reactions that each exchange two to four F for Cl (half of it from InF₃ alone) and 0.33 eV (35%) for 4 reactions that form gaseous acetylacetonates. In the first two groups its values mostly lie above the enthalpies. On r²SCAN+rVV10's structures the four shares were 4, 8, 50 and 52% in HSE06-D3(BJ); 11, 10, 39 and 46% in rev-vdW-DF2; 43, 42, 41 and 53% in RPBE; 4, 5, 35 and 24% in ωB97M-V.", "Energies are electronic ones, extrapolated to no smearing, with no zero-point, thermal or entropy terms and no spin–orbit coupling. They hold for this slab and coverage, and the slab's size wasn't varied for this case.", "These are differences between minima. No barrier was calculated, nor any decomposition of the ligands, and each gas is the one written molecule, though some would condense or form larger ones.", "A conversion counts from the free reagent and the bare surface, so it includes the binding of all that stays. The merely adsorbed reagent may lie far lower, so a negative value doesn't show that the oxide is etched."], "values": [{"quantity": "energy of the conversion", "definition": "[the starting surface] + SiCl₄ → [the surface with 1 Si in place of its Sc atom, and 1 Cl adsorbed] + ScCl₃", "eV": {"r²SCAN+rVV10": -1.1, "HSE06-D3(BJ)": -1.03, "rev-vdW-DF2": -0.92, "RPBE": -0.86, "ωB97M-V": -1.22}, "agreement": "The 4 methods with dispersion agree on the sign, and span 0.30 eV, or 27% of r²SCAN+rVV10's value. RPBE, without dispersion, has the same sign as r²SCAN+rVV10."}], "states": {"about": "All of these are r²SCAN+rVV10's, unless a key names another method. An atom's number is its place in the cell, and a bonded neighbour is any atom within about 1.3 times the sum of the covalent radii. A slab's gap and edges are those of the whole thin slab at its k-points, surface states and underside included, so they aren't the material's own. Where a molecule has no bound empty level, its LUMO is a state of its box. The dipole is the whole cell's, and is positive where its positive end is on top. Numbers differ from state to state. Positions are those of the reacting atom, its ligands and their bonded neighbours, or of the atoms around a vacancy, with the vacuum along +z.", "each": [{"state": "the starting surface", "formula": "Sc₄₈O₇₂", "bonded_neighbours_Å": {"Sc23": "O100 2.03, O74 2.04, O104 2.08, O101 2.09, O83 2.23"}, "bonds_that_tie_it_to_the_surface_Å": {"Sc23": [2.03, 2.04, 2.08, 2.09, 2.23]}, "bader_charges_e": {"Sc23": 2.08}, "gap_eV": {"r²SCAN+rVV10": 4.13, "HSE06-D3(BJ)": 5.11}, "band_edges_from_the_vacuum_eV": {"r²SCAN+rVV10": {"highest_filled": -6.4, "lowest_empty": -2.27}, "HSE06-D3(BJ)": {"highest_filled": -7.08, "lowest_empty": -1.97}}, "dipole_e_Å": 0.0, "positions_Å": "Sc23 18.87 11.12 12.78; O74 19.23 11.01 10.78; O83 17.01 12.08 12.01; O100 17.41 9.79 13.26; O101 19.23 13.15 13.15; O104 20.63 10.08 13.15"}, {"state": "SiCl₄", "formula": "SiCl₄", "bonded_neighbours_Å": {"Si1": "Cl3 2.02, Cl2 2.02, Cl5 2.02, Cl4 2.02"}, "bader_charges_e": {"Si1": 3.03, "Cl5": -0.76}}, {"state": "the surface with 1 Si in place of its Sc atom, and 1 Cl adsorbed", "formula": "Sc₄₇SiO₇₂Cl", "other_starts_relaxed_by_dft_lie_higher_by_eV": [0.1, 0.26], "bonded_neighbours_Å": {"Si120": "O99 1.65, O100 1.67, O103 1.68, O73 1.70"}, "bonds_that_tie_it_to_the_surface_Å": {"Si120": [1.65, 1.67, 1.68, 1.7]}, "ligands'_bonds_to_metal_atoms_Å": ["Cl: Cl121–Sc22 2.70, Cl121–Sc26 2.67, Cl121–Sc47 2.97"], "bader_charges_e": {"Si120": 3.29, "Cl121": -0.78}, "gap_eV": {"r²SCAN+rVV10": 4.0, "HSE06-D3(BJ)": 4.98}, "band_edges_from_the_vacuum_eV": {"r²SCAN+rVV10": {"highest_filled": -6.53, "lowest_empty": -2.53}, "HSE06-D3(BJ)": {"highest_filled": -7.21, "lowest_empty": -2.23}}, "dipole_e_Å": -0.28, "positions_Å": "Sc22 15.64 10.79 12.75; Sc26 17.26 13.91 12.59; Sc47 13.62 13.77 12.40; O73 19.22 11.02 10.88; O99 17.81 10.07 12.98; O100 19.20 12.63 12.99; O103 20.50 10.19 13.00; Si120 19.09 11.02 12.57; Cl121 15.60 12.90 14.43"}, {"state": "ScCl₃", "formula": "ScCl₃", "bonded_neighbours_Å": {"Sc1": "Cl3 2.27, Cl4 2.28, Cl2 2.28"}, "bader_charges_e": {"Sc1": 1.98, "Cl2": -0.66, "Cl3": -0.66, "Cl4": -0.66}, "homo_lumo_gap_eV": {"r²SCAN+rVV10": 4.29, "HSE06-D3(BJ)": 5.26}, "positions_Å": "Sc1 7.65 8.09 7.70; Cl2 9.84 8.27 7.10; Cl3 6.17 7.08 6.30; Cl4 6.94 8.92 9.69"}]}, "run_times": ["r²SCAN+rVV10 relaxation in our DFT code, with the learned potential PET-MAD choosing the steps, 4 runs (120 to 121 atoms): 40 to 135 s each on 16 vCPUs (AMD EPYC, Intel Xeon).", "r²SCAN+rVV10 single point in our DFT code, with a search for lower electronic states, 4 runs (120 to 121 atoms): 96 to 282 s each on 16 vCPUs (AMD EPYC, Intel Xeon).", "search for low forms with the learned potential PET-MAD and D3(BJ), 4 runs (121 to 122 atoms): 1,611 to 4,020 s each on 16 vCPUs (AMD EPYC).", "search for low forms with the learned potential PET-MAD and D3(BJ) (120 atoms): 2,030 s on 32 vCPUs (Intel Xeon).", "rev-vdW-DF2 single point in our DFT code, with a search for lower electronic states, 2 runs (120 to 121 atoms): 44 to 102 s each on 16 vCPUs (AMD EPYC, Intel Xeon).", "RPBE single point in our DFT code, with a search for lower electronic states, 2 runs (120 to 121 atoms): 34 to 185 s each on 16 vCPUs (AMD EPYC, Intel Xeon).", "HSE06-D3(BJ) single point in our DFT code, with a search for lower electronic states (120 atoms): 22 s on one H200.", "ωB97M-V single point in our DFT code, with a search for lower electronic states (120 atoms): 44 s on one H200.", "search for a molecule's low forms with the learned potential OrbMol-v2, 2 runs (4 to 5 atoms): 13 to 16 s each on 8 vCPUs (AMD EPYC).", "r²SCAN+rVV10 relaxation of a molecule in our DFT code, with the learned potential OrbMol-v2 choosing the steps, 2 runs (4 to 5 atoms): 13 to 17 s each on 16 vCPUs (AMD EPYC).", "r²SCAN+rVV10 single point of a molecule in our DFT code, with a search for lower electronic states, 2 runs (4 to 5 atoms): 31 to 41 s each on 8 vCPUs (AMD EPYC).", "rev-vdW-DF2 single point of a molecule in our DFT code, with a search for lower electronic states, 2 runs (4 to 5 atoms): 20 to 23 s each on 8 vCPUs (AMD EPYC).", "RPBE single point of a molecule in our DFT code, with a search for lower electronic states, 2 runs (4 to 5 atoms): 10 s each on 8 vCPUs (AMD EPYC).", "HSE06-D3(BJ) single point of a molecule in our DFT code, with a search for lower electronic states, 2 runs (4 to 5 atoms): 25 to 28 s each on 8 vCPUs (AMD EPYC).", "ωB97M-V single point of a molecule in our DFT code, with a search for lower electronic states, 2 runs (4 to 5 atoms): 59 to 87 s each on 8 vCPUs (AMD EPYC).", "HSE06-D3(BJ) single point in our DFT code, with a search for lower electronic states (121 atoms): 26 s on one H100.", "ωB97M-V single point in our DFT code, with a search for lower electronic states (121 atoms): 69 s on one H100."]}